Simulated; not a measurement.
{"formula": "YScO2Se", "space_group": "P2_1/m", "property": "orbital make-up of the electronic states", "method": {"name": "r²SCAN, with Löwdin's projections of the states", "program": "our DFT code", "known_error": "In our tests on 61 crystals, our DFT code and VASP agreed within 0.05 eV on a centre and 1 point on a share nine times in ten, but another choice of orbitals often changes a share by 10 to 60% of itself, and typically moves a centre by 0.1 eV, or by 0.3 for an early metal's d and 0.7 for a metal's p."}, "notes": ["Our DFT code projects the states on free atoms' orbitals, made orthogonal by Löwdin's method, and our own script averages over energy, so counts and shares are approximate.", "A shell's centre is the mean energy of the middle 80% of its filled states, over all its element's atoms, and its marks are the means around their 10% and 90% points. Its count includes its share of the bonds, so a formally empty shell has one too.", "What a shell has below the lowest energy that is counted, as in the 2s bands of N, O and F, is left out, so its count can be short.", "Energies are from the valence-band top, and states are counted down to −12 eV. A shell may have gaps between its marks, so its centre is a mean and needn't be a level. Weight in a distant band can pull a mark far out, and the centre too.", "The shares of the highest filled and the lowest empty state are means over any states that are degenerate with them. Those within 0.3 eV can differ, since a flatter band nearby can outweigh that state.", "The rest of the states lies in shells that aren't named, such as most elements' outer s, or in no orbital, as between the atoms. Most metals' empty p shells aren't projected on, so their neighbours' counts and shares take in part of that weight.", "The d shells of Y and Sc are wide enough to take in part of the neighbours' states, so their weight in the filled states can be too high.", "These states are calculated without spin–orbit coupling, which would split Se 4p.", "The remaining notes are on the crystal's structure and ground state.", "The gap in r²SCAN is typically 20 to 30% too narrow, by our tests."], "structure": {"cell": {"a": 6.378, "b": 3.935, "c": 7.322, "beta": 110.66}, "sites": [["Y", "2e", 0.1879, 0.25, 0.4343], ["Sc", "2e", 0.1562, 0.25, 0.9269], ["O", "2e", 0.9691, 0.25, 0.1038], ["O", "2e", 0.9861, 0.25, 0.6333], ["Se", "2e", 0.5328, 0.25, 0.2551]], "relaxed_in": "r²SCAN", "starting_structure": "a calculated one from the Alexandria database"}, "values": {"filled_shells": {"Y 4d": {"electrons_per_atom": 1.4, "centre_eV": -3.5, "lower_mark_eV": -7.3, "upper_mark_eV": -1.2}, "Sc 3d": {"electrons_per_atom": 1.3, "centre_eV": -3.57, "lower_mark_eV": -5.1, "upper_mark_eV": -1.5}, "O 2p": {"electrons_per_atom": 4.9, "centre_eV": -3.61, "lower_mark_eV": -4.8, "upper_mark_eV": -2.0}, "Se 4p": {"electrons_per_atom": 4.9, "centre_eV": -1.54, "lower_mark_eV": -3.1, "upper_mark_eV": -0.6}}, "shares_within_0.3_eV_of_the_valence_band_top_percent": {"Se 4p": 85, "Y 4d": 7, "O 2p": 5, "Sc 3d": 2, "the rest": 1}, "shares_within_0.3_eV_of_the_conduction_band_bottom_percent": {"Y 4d": 44, "Sc 3d": 36, "O 2p": 5, "Se 4p": 1, "the rest": 13}, "shares_of_the_highest_filled_state_percent": {"Se 4p": 86, "Y 4d": 6, "O 2p": 5, "Sc 3d": 2, "the rest": 1}, "shares_of_the_lowest_empty_state_percent": {"Y 4d": 48, "Sc 3d": 32, "O 2p": 5, "the rest": 15}}, "ground_state": {"method": "r²SCAN", "program": "our DFT code", "energy_above_hull_meV_per_atom": 5, "magnetic_order": "none"}, "run_times": {"this_property": ["Our DFT code, r²SCAN single point with density of states (10 atoms, 140 k-points, 1,120-point k-mesh for the density of states): 23 s on 16 vCPUs (AMD EPYC)."]}}